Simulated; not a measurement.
{"formula": "Sc3RhC4", "space_group": "C2/m", "property": "relaxed structure and formation energy", "method": {"name": "r²SCAN", "program": "dft", "known_error": "On alloys and other crystals with few anions or none in our tests, it missed measured formation enthalpies by 0.05 eV per atom and volumes by 1.5% on average. Its competing phases and elements may have used any of our builds. Put on one zero, their energies agreed within 0.13 meV per atom in nine of ten, but about one magnetic run in fifty ended in another state."}, "notes": ["A learned potential took the relaxation's first steps, and DFT finished it. No distortion of lower symmetry was looked for, except any that an order of spins or orbitals brings, so the crystal may be unstable against one.", "The hull is built from a list of measured and predicted phases of these elements, in the same method. Most of those were relaxed by a learned potential and then loosely by DFT, which in a few left the potential's cell as it was.", "In our tests the cohesive energies of 22 transition metals missed by 0.4 eV per atom on average, and a compound carries its elements' errors in proportion.", "The states at the Fermi level are averaged over about 0.1 eV.", "A label such as Sc1 counts that element's sites, in the structure's order.", "The formation energy is relative to hcp Sc (ferromagnetic in r²SCAN, unlike the real metal; the moments lower that metal by about 40 meV per Sc atom), fcc Rh and graphite."], "values": {"formation_energy_eV_per_atom": -0.62, "energy_above_hull_meV_per_atom": 0, "cohesive_energy_eV_per_atom": 6.62, "band_gap_eV": 0.0, "states_at_fermi_level_per_eV_per_atom": 0.19, "unenhanced_sommerfeld_coefficient_mJ_per_K2_per_mol_of_atoms": 0.44, "density_g_per_cm3": 5.12, "volume_Å3_per_atom": 11.59, "magnetic_order": "none", "dimensions_of_bonding": 3, "is_polar": false, "nearest_neighbours_Å": {"C–C": 1.43, "Rh–C": 2.19, "Sc–C": 2.34}, "neighbours": {"Sc1": "6 C (2 at 2.34 and 4 at 2.38 Å), 2 Rh at 2.95 Å and 8 Sc at 3.15 to 3.39 Å", "Sc2": "6 C (2 at 2.34 and 4 at 2.40 Å), 2 Rh at 2.80 Å and 8 Sc (4 at 3.17, 2 at 3.29 and 2 at 3.39 Å)", "Sc3": "8 C (4 at 2.39 and 4 at 2.46 Å), 4 Rh (2 at 2.80 and 2 at 2.82 Å) and 6 Sc at 3.15 to 3.40 Å", "Rh": "4 C (2 at 2.19 and 2 at 2.20 Å), 8 Sc (4 at 2.80, 2 at 2.82 and 2 at 2.95 Å) and 1 Rh at 3.11 Å", "C1": "1 C at 1.43 Å, 1 Rh at 2.19 Å and 5 Sc at 2.34 to 2.46 Å", "C2": "1 C at 1.43 Å, 1 Rh at 2.20 Å and 5 Sc at 2.34 to 2.46 Å"}, "lowest_mixture_of_other_formulas": [{"formula": "Sc3C4", "space_group": "P4/mnc", "share_of_atoms": 0.583, "formation_energy_eV_per_atom": -0.554, "structure_is_from": "the Materials Project"}, {"formula": "ScRh", "space_group": "Pm-3m", "share_of_atoms": 0.25, "formation_energy_eV_per_atom": -1.075, "structure_is_from": "the Materials Project"}, {"formula": "C", "share_of_atoms": 0.167}], "energy_above_that_mixture_meV_per_atom": -28}, "measured": ["Measured at an unlisted temperature: a = 5.602 Å, b = 12.258 Å, c = 5.602 Å and β = 106.08° (Vogt et al., Solid State Sciences 7, 1003, 2005; COD 1536110). The relaxed volume is 0.3% larger. In the measured cell, the relaxed fractional coordinates put every atom within 0.03 Å of its measured place.", "Measured: volume 11.55 Å³/atom (diffraction)."], "structure": {"cell": {"a": 5.606, "b": 12.25, "c": 5.605, "beta": 105.58}, "sites": [["Sc", "4g", 0, 0.1886, 0], ["Sc", "4h", 0, 0.3103, 0.5], ["Sc", "4i", 0.2399, 0, 0.7605], ["Rh", "4i", 0.2705, 0, 0.2708], ["C", "8j", 0.0785, 0.1286, 0.418], ["C", "8j", 0.0817, 0.3708, 0.9216]], "relaxed_in": "r²SCAN", "before_relaxation": {"source": "a measured one from the Crystallography Open Database", "space_group": "C2/m", "cell": {"a": 5.602, "b": 12.258, "c": 5.602, "beta": 106.08}, "sites": [["Sc", "4g", 0, 0.1889, 0], ["Sc", "4h", 0, 0.3101, 0.5], ["Sc", "4i", 0.2425, 0, 0.7575], ["Rh", "4i", 0.2667, 0, 0.2669], ["C", "8j", 0.0796, 0.129, 0.4205], ["C", "8j", 0.0814, 0.3702, 0.9222]]}}, "notes_on_the_results": {"notes": ["Through their 6 C, Sc1 and Sc2 each share edges with 10 Sc and 2 Rh, and corners with 4 Sc (Sc–C–Sc 150 to 154°) and 2 Rh. Through its 8 C, Sc3 shares faces with 2 Sc, edges with 8 Sc and 4 Rh, and corners with 8 Sc. Through its 4 C, Rh shares edges with 8 Sc, and corners with 4 Sc.", "Another structure of this formula, one from the Materials Project in space group Immm, lies 4 meV per atom above the crystal, which counts as a tie, and has nearly the same volume.", "The relaxed crystal is itself among the listed phases, one from the Materials Project, and the Materials Project or the COD lists a sample in its space group.", "No lower state came from starting with parallel or opposed spins.", "It has no gap, as the valence and conduction bands overlap, by at least 0.42 eV."]}, "run_times": {"relaxation_and_ground_state": ["r²SCAN single point (16 atoms, 60 k-points, spin-polarised): 22 s on 4 vCPUs (AMD EPYC).", "r²SCAN single point, 13 runs: from 7 s (16 atoms, 240 k-points, light settings) to 41 s (32 atoms, 120 k-points, spin-polarised, light settings) on 16 vCPUs (AMD EPYC), summing to 4.2 min.", "r²SCAN relaxation (16 atoms, 240 k-points, 7 steps): 15 s on 16 vCPUs (AMD EPYC).", "r²SCAN single point with band energies, 4 runs (16 atoms, 270 k-points): from 9 s (bands at 16 k-points) to 41 s (bands at 1,263 k-points) on 16 vCPUs (AMD EPYC), summing to 82 s.", "Together these used 94 vCPU-minutes."]}}